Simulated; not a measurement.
{"formula": "NbRh6Ga5", "space_group": "Immm", "property": "electric field gradients and quadrupole couplings", "method": {"name": "r²SCAN", "program": "dft", "known_error": "In our tests on 74 crystals, 83 quadrupole couplings of various elements lay typically 10% from the measured ones, and within 25% four times in five, though small ones can be far off."}, "notes": ["The gradients are for atoms at rest. Vzz is the tensor's principal value of largest size. A coupling is the size of eQVzz/h, for the isotope's tabulated quadrupole moment Q (Stone, IAEA, INDC(NDS)-0833, 2021). A site's number counts its element's sites in the structure's order."], "caution": "Some of these results are doubtful; see the notes after them.", "values": {"sites": {"Nb": {"Vzz_1e21_V_per_m2": -1.0, "asymmetry": 0.86, "isotope": "93Nb", "quadrupole_coupling_size_MHz": 7.77, "highest_NQR_line_MHz": 1.21}, "Rh1": {"Vzz_1e21_V_per_m2": -0.69, "asymmetry": 0.66}, "Rh2": {"Vzz_1e21_V_per_m2": 4.98, "asymmetry": 0.06}, "Ga1": {"Vzz_1e21_V_per_m2": -3.96, "asymmetry": 0.73, "Vzz_axis": "along b", "isotope": "69Ga", "quadrupole_coupling_size_MHz": 16.4, "highest_NQR_line_MHz": 8.89}, "Ga2": {"Vzz_1e21_V_per_m2": -2.23, "asymmetry": 0.78, "Vzz_axis": "along b", "isotope": "69Ga", "quadrupole_coupling_size_MHz": 9.24, "highest_NQR_line_MHz": 5.07}, "Ga3": {"Vzz_1e21_V_per_m2": 0.35, "asymmetry": 0.81, "Vzz_axis": "along c", "isotope": "69Ga", "quadrupole_coupling_size_MHz": 1.44, "highest_NQR_line_MHz": 0.794}}}, "structure": {"cell": {"a": 4.154, "b": 6.55, "c": 12.355}, "sites": [["Nb", "2a", 0, 0, 0], ["Rh", "4h", 0, 0.2382, 0.5], ["Rh", "8l", 0, 0.2509, 0.1684], ["Ga", "2d", 0.5, 0, 0.5], ["Ga", "4i", 0, 0, 0.3321], ["Ga", "4j", 0.5, 0, 0.1631]], "relaxed_in": "r²SCAN", "starting_structure": "a calculated one from the Alexandria database"}, "ground_state": {"method": "r²SCAN", "program": "dft", "energy_above_hull_meV_per_atom": 30, "magnetic_order": "none"}, "notes_on_the_results": {"notes": ["By Löwdin's projections, Ga1's p orbital along the axis of Vzz holds 0.85 electrons, and the two across it 0.70 each on average; Ga2's p orbital along the axis of Vzz holds 0.76 electrons, and the two across it 0.72 each on average; Ga3's p orbital along the axis of Vzz holds 0.76 electrons, and the two across it 0.76 each on average. These counts move charge from anions to cations, so they compare only between sites with like neighbours, and to about 0.03 electron. In our tests an imbalance of under 0.2 electron followed the gradient poorly.", "At Nb, Rh1 and Rh2, a coarser mesh of k-points may change the gradient by up to a quarter, or by 0.04 × 10²¹ V/m² where it is small.", "Where the asymmetry is near 1, Vzz's sign and axis say little."]}, "run_times": {"this_property": ["r²SCAN single point with electric field gradients (12 atoms, 1,080 k-points): 17 s on 16 vCPUs (AMD EPYC).", "r²SCAN single point with electric field gradients (12 atoms, 480 k-points): 28 s on 4 vCPUs (AMD EPYC).", "r²SCAN single point (12 atoms, 480 k-points): 41 s on 4 vCPUs (AMD EPYC).", "Together these used 9.1 vCPU-minutes."]}}